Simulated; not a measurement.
{"material": "amorphous Zr₀.₇Hf₀.₃O₁.₂₂N₀.₅₂ on 4H-SiC", "family": "amorphous insulators on GaN and silicon carbide", "design": {"channel": "4H-SiC", "host": "Zr", "guest": "Hf", "share": 0.3, "nitrogen": 0.3}, "what": "one cell of amorphous Zr₀.₇Hf₀.₃O₁.₂₂N₀.₅₂", "formula": "Hf11Zr26N20O44", "method": "Quenched from the melt with the learned potential PET-MAD, which also gave the vibrations, and relaxed with its cell in r²SCAN (our DFT code). The gap with vibrations is from one snapshot, so its difference from the gap at rest is noisy. A gap is at Γ. It passes over one filled level for every 20 anions, and up to as many empty ones that are spread over fewer than ten atoms. The optical permittivity is from r²SCAN in VASP.", "check_against_measurements": {"summary": "Barriers for holes were compared with 18 photoemission values from three groups, mostly of simple oxides on GaN. A change of insulator within one group's values was 0.63 eV off, against 1.03 eV for predicting no change, but among the metal oxides alone it was hardly better than predicting no change. Barriers for electrons failed the same check (1.6 eV off, no better than no change), and oxynitrides, the interface's own dipole and the other properties are unchecked.", "properties": {"barrier for holes": {"bar": "missed, with an error in a change of 0.63 eV, where 0.5 was allowed and predicting no change gives 1.03", "least_change_taken_as_resolved": "0.65 eV"}}, "failed": {"barrier for electrons": "an error in a change of 1.63 eV, against a bar of 0.50 and 1.60 for predicting no change"}}, "known_limit": "Against 12 measured cases on GaN and SiC, ten of this method's conduction edges were within about 0.8 eV, as often high as low. MgO's was about 3 eV too low, and that of an oxide of Al and Ti 1.5 eV too high. So a change in the barrier for electrons between insulators was no better than predicting none.", "caveats": ["By our own rule, a cell is partly crystallised if its cations' strongest Bragg peak is over half a perfect crystal's. Glassy ones have 0.15 to 0.4 of it, and some lie between.", "The hybrid's gaps of these glasses can miss those of real films by about 2 eV either way. Silica's is 9.9 eV against a measured 8.9 (Afanas'ev and Stesmans, 2000), and MgO's barriers on GaN are 2.3 eV for holes and 0.1 for electrons, against a measured 1.2 and 2.8 (Supardan and colleagues, 2019)."], "quench_ps": 14.4, "partly_crystallised": false, "density_g_cm3": 6.665, "optical_permittivity_zz": 5.515, "gap_ev": {"r2scan": 3.084, "hse06": 3.882, "dielectric_dependent_pbe0": 4.084, "dielectric_dependent_pbe0_with_vibrations": 3.936}, "cations": {"Hf": {"anions_around": 6.273, "median_bond_angstrom": 2.129}, "Zr": {"anions_around": 6.269, "median_bond_angstrom": 2.153}}, "largest_force_left_ev_angstrom": 0.023, "structure_from_learned_potential": {"lattice_angstrom": [[10.989, 0.0, 0.0], [0.0, 10.989, 0.0], [0.0, 0.0, 10.989]], "sites_fractional": [["O", 0.0702, 0.6876, 0.2041], ["Hf", 0.3711, 0.1456, 0.2649], ["Zr", 0.2594, 0.6358, 0.4535], ["Zr", 0.3884, 0.5648, 0.1396], ["O", 0.4542, 0.2678, 0.5597], ["O", 0.4474, 0.1965, 0.112], ["O", 0.7562, 0.8639, 0.7188], ["Hf", 0.5843, 0.34, 0.1597], ["Hf", 0.011, 0.4681, 0.5801], ["Zr", 0.2304, 0.808, 0.2072], ["O", 0.4721, 0.2093, 0.8636], ["N", 0.9509, 0.0843, 0.3985], ["Zr", 0.8478, 0.2653, 0.2871], ["Zr", 0.3045, 0.2881, 0.009], ["O", 0.5151, 0.2708, 0.3169], ["O", 0.9458, 0.1624, 0.1599], ["O", 0.2921, 0.2844, 0.3856], ["O", 0.7239, 0.2214, 0.1401], ["Zr", 0.0506, 0.9684, 0.5274], ["N", 0.1044, 0.9338, 0.132], ["Zr", 0.6325, 0.897, 0.0487], ["Hf", 0.6246, 0.1086, 0.8224], ["O", 0.0173, 0.8292, 0.6694], ["O", 0.7133, 0.1502, 0.6575], ["N", 0.5051, 0.0314, 0.6791], ["Zr", 0.0269, 0.4871, 0.061], ["O", 0.1779, 0.3355, 0.6107], ["Zr", 0.4446, 0.4139, 0.4187], ["O", 0.2066, 0.2053, 0.1885], ["Zr", 0.8427, 0.1835, 0.9943], ["N", 0.9261, 0.5787, 0.7315], ["O", 0.1523, 0.5974, 0.6371], ["Zr", 0.6974, 0.6103, 0.1289], ["O", 0.4512, 0.8005, 0.528], ["O", 0.4305, 0.0639, 0.4297], ["N", 0.7306, 0.1585, 0.4077], ["N", 0.995, 0.8532, 0.9042], ["Zr", 0.8942, 0.9693, 0.8001], ["O", 0.2817, 0.6238, 0.8283], ["O", 0.8804, 0.5883, 0.0895], ["N", 0.3786, 0.5347, 0.5563], ["Zr", 0.0864, 0.2091, 0.7589], ["Zr", 0.8562, 0.7238, 0.6369], ["O", 0.9121, 0.6112, 0.4912], ["O", 0.0681, 0.6368, 0.9599], ["N", 0.5003, 0.9304, 0.9125], ["Hf", 0.7632, 0.5116, 0.4188], ["O", 0.8952, 0.866, 0.2385], ["O", 0.779, 0.6532, 0.301], ["Hf", 0.128, 0.9797, 0.9573], ["O", 0.5103, 0.7123, 0.759], ["N", 0.4442, 0.415, 0.0307], ["Zr", 0.5673, 0.3821, 0.8833], ["N", 0.3179, 0.5129, 0.3106], ["O", 0.6852, 0.6753, 0.5738], ["N", 0.9995, 0.1096, 0.8988], ["O", 0.7386, 0.4148, 0.2641], ["N", 0.2505, 0.8707, 0.8489], ["N", 0.8859, 0.3677, 0.4582], ["Zr", 0.9535, 0.7705, 0.0679], ["N", 0.3039, 0.7185, 0.0712], ["N", 0.9672, 0.0758, 0.6535], ["O", 0.7667, 0.7733, 0.0421], ["O", 0.5468, 0.5204, 0.2354], ["O", 0.5437, 0.7017, 0.0527], ["Zr", 0.7744, 0.9714, 0.3559], ["Zr", 0.5724, 0.8567, 0.6503], ["Zr", 0.8432, 0.4259, 0.812], ["Zr", 0.4789, 0.8883, 0.3612], ["N", 0.2181, 0.0879, 0.6869], ["Hf", 0.5813, 0.1332, 0.5232], ["Zr", 0.0755, 0.075, 0.2519], ["N", 0.94, 0.3234, 0.6931], ["Hf", 0.863, 0.1987, 0.555], ["O", 0.6769, 0.4601, 0.0241], ["Hf", 0.2758, 0.4738, 0.7181], ["O", 0.6093, 0.459, 0.4985], ["N", 0.7516, 0.0225, 0.9381], ["Hf", 0.5489, 0.5675, 0.6477], ["O", 0.2597, 0.1136, 0.9476], ["O", 0.3476, 0.9639, 0.2361], ["Zr", 0.3611, 0.0307, 0.8124], ["N", 0.7211, 0.2675, 0.873], ["O", 0.3636, 0.7413, 0.3236], ["O", 0.2133, 0.3452, 0.8513], ["O", 0.6377, 0.9425, 0.4846], ["O", 1.0, 0.3925, 0.2225], ["O", 0.1154, 0.5113, 0.4221], ["Zr", 0.9595, 0.731, 0.3489], ["O", 0.8868, 0.8579, 0.4765], ["O", 0.4498, 0.4503, 0.7615], ["O", 0.6738, 0.4889, 0.7619], ["Zr", 0.1167, 0.7214, 0.8028], ["Zr", 0.2898, 0.1743, 0.5439], ["Hf", 0.3977, 0.7606, 0.9112], ["N", 0.6218, 0.9254, 0.2363], ["O", 0.9428, 0.3642, 0.9593], ["O", 0.212, 0.4377, 0.104], ["O", 0.1862, 0.0654, 0.4207], ["O", 0.1286, 0.7939, 0.4182], ["Zr", 0.174, 0.3935, 0.2897]]}, "structure_after_r2scan": {"lattice_angstrom": [[11.029, -0.264, 0.077], [-0.264, 10.733, -0.111], [0.077, -0.111, 11.204]], "sites_fractional": [["O", 0.0706, 0.6794, 0.1992], ["Hf", 0.3618, 0.1449, 0.2655], ["Zr", 0.2785, 0.6441, 0.4584], ["Zr", 0.3991, 0.5731, 0.1457], ["O", 0.4508, 0.2643, 0.5601], ["O", 0.4384, 0.2011, 0.1152], ["O", 0.7488, 0.8726, 0.7114], ["Hf", 0.5838, 0.3353, 0.1612], ["Hf", 0.0129, 0.4777, 0.5788], ["Zr", 0.2315, 0.8049, 0.194], ["O", 0.484, 0.2037, 0.8591], ["N", 0.945, 0.0894, 0.402], ["Zr", 0.8454, 0.2631, 0.2889], ["Zr", 0.2974, 0.2945, 0.0155], ["O", 0.5139, 0.2653, 0.3179], ["O", 0.9399, 0.1532, 0.1621], ["O", 0.29, 0.2863, 0.3883], ["O", 0.7233, 0.2196, 0.1401], ["Zr", 0.0455, 0.9734, 0.5298], ["N", 0.1096, 0.9254, 0.1176], ["Zr", 0.6295, 0.8931, 0.0482], ["Hf", 0.6309, 0.1013, 0.8188], ["O", 0.0141, 0.8361, 0.6675], ["O", 0.7065, 0.1627, 0.6538], ["N", 0.5054, 0.0221, 0.6757], ["Zr", 0.0306, 0.4935, 0.0733], ["O", 0.1777, 0.3346, 0.6122], ["Zr", 0.4468, 0.4135, 0.4157], ["O", 0.1991, 0.1995, 0.1933], ["Zr", 0.8445, 0.1868, 0.9969], ["N", 0.9324, 0.5922, 0.7285], ["O", 0.1609, 0.6016, 0.6335], ["Zr", 0.7031, 0.6127, 0.1399], ["O", 0.4276, 0.7918, 0.5158], ["O", 0.4238, 0.0608, 0.4274], ["N", 0.727, 0.1547, 0.4088], ["N", 0.992, 0.8511, 0.899], ["Zr", 0.8954, 0.9706, 0.8027], ["O", 0.2692, 0.621, 0.8267], ["O", 0.88, 0.5889, 0.0934], ["N", 0.385, 0.5295, 0.5586], ["Zr", 0.0857, 0.2151, 0.757], ["Zr", 0.8512, 0.7316, 0.6318], ["O", 0.9146, 0.615, 0.4923], ["O", 0.0624, 0.6376, 0.9582], ["N", 0.5004, 0.9306, 0.9129], ["Hf", 0.7631, 0.51, 0.421], ["O", 0.9199, 0.881, 0.2486], ["O", 0.7852, 0.6588, 0.3072], ["Hf", 0.1302, 0.9825, 0.9499], ["O", 0.5029, 0.7072, 0.7486], ["N", 0.4451, 0.4189, 0.0337], ["Zr", 0.5706, 0.3814, 0.8881], ["N", 0.3247, 0.513, 0.3148], ["O", 0.6802, 0.6738, 0.5702], ["N", 0.0027, 0.1136, 0.898], ["O", 0.7405, 0.4131, 0.2684], ["N", 0.2495, 0.8707, 0.844], ["N", 0.884, 0.3708, 0.4601], ["Zr", 0.957, 0.7727, 0.0641], ["N", 0.3097, 0.7144, 0.0639], ["N", 0.9635, 0.0825, 0.6537], ["O", 0.7736, 0.7812, 0.0549], ["O", 0.552, 0.5175, 0.2443], ["O", 0.5518, 0.6998, 0.0685], ["Zr", 0.7714, 0.9672, 0.3586], ["Zr", 0.5637, 0.8466, 0.6364], ["Zr", 0.8514, 0.4318, 0.8176], ["Zr", 0.4755, 0.8884, 0.3528], ["N", 0.2179, 0.0889, 0.6878], ["Hf", 0.5754, 0.1329, 0.5233], ["Zr", 0.0571, 0.0589, 0.2516], ["N", 0.9431, 0.3329, 0.6945], ["Hf", 0.8597, 0.2021, 0.5559], ["O", 0.6767, 0.4583, 0.0336], ["Hf", 0.2791, 0.4721, 0.7166], ["O", 0.6127, 0.447, 0.5032], ["N", 0.7549, 0.0208, 0.9346], ["Hf", 0.5542, 0.5511, 0.6527], ["O", 0.2661, 0.1166, 0.9469], ["O", 0.3508, 0.9616, 0.2296], ["Zr", 0.3631, 0.0354, 0.8066], ["N", 0.7259, 0.2683, 0.8776], ["O", 0.366, 0.737, 0.3031], ["O", 0.2149, 0.345, 0.8537], ["O", 0.6281, 0.9338, 0.4777], ["O", 0.9995, 0.3921, 0.2271], ["O", 0.1206, 0.5154, 0.4242], ["Zr", 0.9688, 0.7307, 0.3495], ["O", 0.8851, 0.856, 0.4774], ["O", 0.449, 0.445, 0.7694], ["O", 0.6804, 0.4902, 0.7699], ["Zr", 0.1038, 0.7131, 0.7955], ["Zr", 0.2847, 0.1729, 0.5411], ["Hf", 0.3857, 0.7618, 0.901], ["N", 0.6255, 0.9235, 0.2352], ["O", 0.9474, 0.3703, 0.962], ["O", 0.2112, 0.4411, 0.112], ["O", 0.1787, 0.0648, 0.4174], ["O", 0.1324, 0.7961, 0.4141], ["Zr", 0.1739, 0.3938, 0.2956]]}, "run_times": ["r²SCAN and HSE06 on the channel's crystal in our DFT code (8 atoms): 8 s on 16 vCPUs (Intel Xeon).", "melt, quench and vibrations of the glass with PET-MAD, 6 runs (101 atoms): 1,932 to 2,300 s each on 4 vCPUs (AMD EPYC).", "r²SCAN relaxation of the glass in our DFT code, 6 runs (101 atoms): 90 to 422 s each on 16 vCPUs (AMD EPYC, Intel Xeon).", "levels of the glass in our DFT code, once with HSE06 and twice with dielectric-dependent PBE0, 6 runs (101 atoms): 323 to 860 s each on 16 vCPUs (AMD EPYC, Intel Xeon).", "melt and quench of the insulator on the channel with PET-MAD, 10 runs (277 atoms): 632 to 1,728 s each on 16 vCPUs (AMD EPYC, Intel Xeon).", "r²SCAN relaxation of the stack in our DFT code, 10 runs (373 atoms): 204 to 708 s each on 16 vCPUs (AMD EPYC, Intel Xeon)."]}